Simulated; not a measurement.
{"formula": "C6H14N2O9", "space_group": "C2/c", "property": "relaxed structure and formation energy", "method": {"name": "r²SCAN+rVV10", "program": "dft", "known_error": "On molecular and organic crystals with hydrogen in our tests, none with a Hubbard U, it put 14 formation energies 0.1 eV per atom below their measured enthalpies, and made volumes 5% too small, on average. Its competing phases and elements may have used any of our builds. Put on one zero, their energies agreed within 0.13 meV per atom in nine of ten, but about one magnetic run in fifty ended in another state."}, "notes": ["The hull is built from a list of measured and predicted phases of these elements, in the same method. Most of those were relaxed by a learned potential and then loosely by DFT, which in a few left the potential's cell as it was.", "The formation energy leaves out zero-point energy, which matters with so much hydrogen, and in our tests those of compounds rich in N–H bonds lay 0.06 to 0.19 eV per atom below their measured enthalpies.", "The cohesive energy is relative to free atoms, and not to free molecules.", "An organic compound can lie far above the hull and still keep, since its bonds change only over high barriers.", "The groups are judged by their atoms' distances, and leave out bonds to metals.", "A label such as C1 counts that element's sites, in the structure's order.", "The formation energy is relative to graphite, H₂ molecules, O₂ molecules and N₂ molecules.", "In a crystal of molecules, the gap in r²SCAN+rVV10 was typically 35 to 45% narrower than by G₀W₀ in our tests."], "structure": {"cell": {"a": 17.284, "b": 5.665, "c": 13.9, "beta": 127.36}, "sites": [["C", "8f", 0.1082, 0.0401, 0.15], ["C", "8f", 0.1128, 0.2084, 0.6071], ["C", "8f", 0.2156, 0.3533, 0.9687], ["H", "8f", 0.0407, 0.273, 0.2412], ["H", "8f", 0.0668, 0.409, 0.8525], ["H", "8f", 0.1025, 0.147, 0.8343], ["H", "8f", 0.1069, 0.4588, 0.1342], ["H", "8f", 0.1027, 0.1913, 0.9562], ["H", "8f", 0.2251, 0.4398, 0.9064], ["H", "8f", 0.226, 0.4834, 0.0334], ["O", "4e", 0, 0.3781, 0.25], ["O", "8f", 0.1041, 0.055, 0.2364], ["O", "8f", 0.1059, 0.3784, 0.666], ["O", "8f", 0.1086, 0.2096, 0.092], ["O", "8f", 0.1213, 0.2335, 0.5272], ["N", "8f", 0.1142, 0.2666, 0.8982]], "relaxed_in": "r²SCAN+rVV10", "before_relaxation": {"source": "a measured one from the Crystallography Open Database", "space_group": "C2/c", "cell": {"a": 17.971, "b": 5.669, "c": 13.952, "beta": 126.87}, "sites": [["C", "8f", 0.1112, 0.0517, 0.1544], ["C", "8f", 0.1186, 0.195, 0.614], ["C", "8f", 0.2154, 0.349, 0.9699], ["H", "8f", 0.0302, 0.305, 0.239], ["H", "8f", 0.0765, 0.382, 0.868], ["H", "8f", 0.1095, 0.145, 0.846], ["H", "8f", 0.1096, 0.5, 0.141], ["H", "8f", 0.1119, 0.188, 0.954], ["H", "8f", 0.2214, 0.427, 0.914], ["H", "8f", 0.2248, 0.451, 0.025], ["O", "4e", 0, 0.3979, 0.25], ["O", "8f", 0.1016, 0.0658, 0.2348], ["O", "8f", 0.1102, 0.3646, 0.67], ["O", "8f", 0.1148, 0.2198, 0.0998], ["O", "8f", 0.1294, 0.2186, 0.5377], ["N", "8f", 0.1198, 0.2532, 0.9031]]}}, "values": {"formation_energy_eV_per_atom": -0.795, "energy_above_hull_meV_per_atom": 101, "cohesive_energy_eV_per_atom": 4.48, "band_gap_eV": 3.75, "gap_is_direct": false, "least_direct_gap_eV": 3.93, "density_g_per_cm3": 1.59, "volume_Å3_per_atom": 8.72, "magnetic_order": "none", "covalent_groups_of_non_metals_per_formula_unit": {"C2HO4": 2, "C2H10N2": 1, "H2O": 1}, "dimensions_of_bonding": 0, "is_polar": false, "nearest_neighbours_Å": {"H–O": 0.98, "H–N": 1.03, "C–H": 1.09, "C–O": 1.21}, "neighbours": {"C1 and C2": "2 O at 1.21 to 1.31 Å (126° apart) and 1 C at 1.55 Å", "C3": "2 H at 1.09 Å (109° apart), 1 N at 1.48 Å and 1 C at 1.51 Å (N–C–C 109°)", "H1 and H4": "1 O at 0.98 to 1.03 Å, facing 1 O at 1.54 to 1.68 Å (O–H···O 169 to 177°)", "H2": "1 N at 1.05 Å, facing 1 O at 1.68 Å (N–H···O 162°)", "H3 and H5": "1 N at 1.03 Å, facing 1 O at 1.79 to 1.83 Å (N–H···O 150 to 170°)", "H6 and H7": "1 C at 1.09 Å", "O1": "2 H at 0.98 Å (106° apart)", "O2, O4 and O5": "1 C at 1.21 to 1.26 Å", "O3": "1 H at 1.03 Å and 1 C at 1.31 Å", "N": "3 H (2 at 1.03 and 1 at 1.05 Å) and 1 C at 1.48 Å"}, "lowest_mixture_of_other_formulas": [{"formula": "NH4HCO3", "space_group": "Pccn", "share_of_atoms": 0.645, "formation_energy_eV_per_atom": -0.965, "structure_is_from": "the Materials Project"}, {"formula": "H2O", "space_group": "R-3", "share_of_atoms": 0.194, "formation_energy_eV_per_atom": -1.067, "structure_is_from": "the Materials Project"}, {"formula": "C", "share_of_atoms": 0.113}, {"formula": "CO2", "space_group": "Pa-3", "share_of_atoms": 0.048, "formation_energy_eV_per_atom": -1.384, "structure_is_from": "the Materials Project"}], "energy_above_that_mixture_meV_per_atom": 101}, "measured": ["Measured at 295 K: a = 17.971 Å, b = 5.669 Å, c = 13.952 Å and β = 126.87° (Barnes et al., Acta Crystallographica C, 1998; COD 2007673). The relaxed volume is 4.9% smaller. In the measured cell, the relaxed fractional coordinates put every atom but H within 0.16 Å of its measured place, and every H within 0.25 Å. A measured place of H is often rough, above all where it was found with X-rays, which hardly see H and put it too near the atom that it is bonded to."], "notes_on_the_results": {"notes": ["DFT reaches this structure both by itself and after a learned potential has taken the relaxation's first steps. No distortion of lower symmetry was looked for, except any that an order of spins or orbitals brings, so the crystal may be unstable against one.", "The strongest bonds, judged by their lengths, form separate C₂H₁₀N₂, C₂HO₄ and H₂O groups, and the shortest contact between those is H–O at 1.54 Å. That joins two of one kind of part, and not parts of different kinds. Between atoms other than H it is O–O at 2.56 Å.", "No other structure of this formula was found to lie lower.", "No moments survive from a start with parallel spins.", "The band gap is indirect, from the zone-boundary point k = (0.5, 0.5, 0) to the zone-boundary point k = (1, 0, 0). The least direct gap lies at the zone-boundary point k = (1, 0, 0). Here k is in the reciprocal axes of the conventional cell."]}, "run_times": {"relaxation_and_ground_state": ["The learned potential PET-MAD, first guess at the structure, which DFT may not use (62 atoms): 37 s on 4 vCPUs (AMD EPYC).", "r²SCAN+rVV10 single point (62 atoms, 24 k-points, spin-polarised): 11 s on 16 vCPUs (Intel Xeon).", "r²SCAN+rVV10 single point (62 atoms, 24 k-points, spin-polarised): 3 s on one H100 GPU.", "r²SCAN+rVV10 relaxation, 4 runs (62 atoms): from 12 s (81 k-points, 2 steps) to 31 s (24 k-points, 15 steps) on 16 vCPUs, summing to 83 s.", "r²SCAN+rVV10 single point with band energies (62 atoms, 24 k-points, bands at 63 k-points): 30 s on 16 vCPUs (AMD EPYC).", "r²SCAN+rVV10 single point with band energies, 2 runs (62 atoms, 24 k-points): 3 s (bands at 43 k-points) and 3 s (bands at 11 k-points) on one H100 GPU.", "Together these used 36 vCPU-minutes and 9 s of an H100."]}}